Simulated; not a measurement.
{"formula": "C22H20N6O10Zn", "space_group": "P-1", "property": "band gap", "method": {"name": "HSE06, without phonons or spin–orbit coupling, but for the values that name the coupling", "program": "dft", "known_error": ""}, "notes": ["Coordinates of k are in the reciprocal axes of the conventional cell."], "structure": {"cell": {"a": 4.942, "b": 6.467, "c": 18.606, "alpha": 93.73, "beta": 97.87, "gamma": 110.58}, "sites": [["Zn", "1a", 0, 0, 0], ["C", "2i", 0.0285, 0.6679, 0.6068], ["C", "2i", 0.0244, 0.6263, 0.9106], ["C", "2i", 0.0187, 0.9628, 0.6804], ["C", "2i", 0.1657, 0.99, 0.3731], ["C", "2i", 0.1539, 0.2959, 0.4503], ["C", "2i", 0.1875, 0.2974, 0.1329], ["C", "2i", 0.2547, 0.1201, 0.4413], ["C", "2i", 0.3462, 0.3652, 0.2034], ["C", "2i", 0.3689, 0.5396, 0.2613], ["C", "2i", 0.4349, 0.0854, 0.1534], ["C", "2i", 0.4389, 0.0778, 0.5019], ["O", "2i", 0.0822, 0.4668, 0.8827], ["O", "2i", 0.1382, 0.7297, 0.9737], ["O", "2i", 0.2137, 0.6655, 0.2449], ["O", "2i", 0.3365, 0.2102, 0.9478], ["O", "2i", 0.477, 0.4334, 0.6794], ["N", "2i", 0.1169, 0.7963, 0.6712], ["N", "2i", 0.2466, 0.1229, 0.1029], ["N", "2i", 0.4994, 0.2275, 0.2145], ["H", "2i", 0.111, 0.5336, 0.6024], ["H", "2i", 0.0923, 0.0637, 0.7333], ["H", "2i", 0.0914, 0.6159, 0.1934], ["H", "2i", 0.2349, 0.8524, 0.361], ["H", "2i", 0.2178, 0.4022, 0.502], ["H", "2i", 0.2796, 0.3318, 0.9303], ["H", "2i", 0.3509, 0.7691, 0.7369], ["H", "2i", 0.4733, 0.1815, 0.5533], ["H", "2i", 0.5329, 0.2681, 0.9779], ["H", "2i", 0.5286, 0.9596, 0.1455]], "relaxed_in": "r²SCAN+rVV10", "starting_structure": "a measured one from the Crystallography Open Database"}, "values": {"band_gap_eV": 2.89, "gap_type": "indirect", "valence_top_at": "zone-boundary point k = (0.5, −0.5, 0)", "conduction_bottom_at": "zone-boundary point k = (0, 0.5, −0.5)", "least_direct_gap_eV": 3.31, "least_direct_gap_at": "zone-boundary point k = (0.5, −0.5, 0)", "band_gap_with_spin_orbit_eV": 2.9}, "ground_state": {"method": "r²SCAN+rVV10", "program": "dft", "energy_above_hull_meV_per_atom": 176, "band_gap_eV": 2.24, "magnetic_order": "none"}, "notes_on_the_results": {"notes": ["The gap with spin–orbit coupling is HSE06's, plus the 0.01 eV that the coupling adds to the gap in r²SCAN on this structure.", "The remaining notes are on the crystal's structure and ground state.", "Its volume ends 6% smaller than in the measured structure from which it began. The calculation leaves out thermal and zero-point expansion."]}, "run_times": {"this_property": ["HSE06 single point with band energies (59 atoms, 20 k-points, bands at 6 k-points): 45 s on 32 vCPUs (Intel Xeon).", "r²SCAN single point, 2 runs (59 atoms): 12 s (20 k-points) and 21 s (70 k-points) on 16 vCPUs (Intel Xeon).", "r²SCAN single point with band energies, 3 runs (59 atoms, 20 k-points): from 13 s (bands at 59 k-points) to 17 s (bands at 96 k-points) on 16 vCPUs, summing to 43 s.", "r²SCAN+SOC single point with band energies (59 atoms, 20 k-points, with a search for the band edges over many further k-points): 35 s on 16 vCPUs (Intel Xeon).", "Together these used 54 vCPU-minutes.", "Of these, the runs added for a study of the band edges with spin–orbit coupling (methods run: r²SCAN, r²SCAN+SOC) used 30 vCPU-minutes.", "A calculation may also rest on runs that weren't added for it."]}}